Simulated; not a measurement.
{"formula": "K2Cd(SeO3)2", "space_group": "R-3m", "property": "point defect", "of": {"defect": "F on O's site"}, "method": {"name": "r²SCAN supercell at one k-point, searched from several starting structures in PBEsol, corrected for its size, and set against HSE06's band edges", "program": "VASP 6.6.1, with our DFT code for the band edges and the permittivity, and pydefect 0.10.1 for the correction"}, "notes": ["Charges from +1 to −1 were calculated, in a supercell of 66 atoms whose images lie 10.7 Å apart. There, at one mean-value k-point, away from Γ, VASP relaxed ten defect structures with PBEsol, and then, with r²SCAN, the best at each charge that the defect held. A relaxation stops, often at its first step in the second functional, once it is predicted to gain under 4 meV more in the first or 8 meV in the second, and that gain is counted. One that runs out of steps may have up to 50 meV left. The size correction (after Kumagai and Oba) uses a static permittivity of 5.0 to 10.4 by axis.", "The remaining notes are on the crystal's structure and ground state.", "The gap in r²SCAN is typically 20 to 30% too narrow, by our tests."], "caution": "Some of these results are doubtful; see the notes after them.", "values": {"host_band_gap_eV": 5.47, "stable_charges": [1, 0, -1], "transition_levels": [{"charges": "+1/0", "above_valence_band_eV": 2.46, "below_conduction_band_eV": 3.01}, {"charges": "0/-1", "above_valence_band_eV": 3.38, "below_conduction_band_eV": 2.09}], "formation_energy_with_fermi_level_at_valence_band_top_eV": {"+1": -1.12, "0": 1.35, "-1": 4.73}, "formation_energy_with_fermi_level_in_mid_gap_eV": 1.35, "growth_for_these_energies": {"favours_the_defect": "most", "chemical_potentials_from_elements_at_0_K_eV": {"F": -2.76, "O": -1.18}, "in_equilibrium_with": ["elemental Se", "solid KCdF₃ from the Materials Project", "solid K₂Se₂O₅ from the Materials Project", "solid Cd₂(SeO₃)F₂"]}, "unpaired_electrons": {"+1": 0, "0": 1, "-1": 0}, "capture_of_a_carrier": {"charge_before": 1, "captures": "electron", "zero_phonon_line_eV": 3.01, "relaxation_energy_eV": 1.96, "mean_phonon_energy_meV": 55, "huang_rhys_factor": 35.6, "classical_barrier_to_nonradiative_capture_eV": 0.14, "emission_peak_if_radiative_eV": 1.05, "emission_width_at_300_K_eV": 0.87}}, "structure": {"cell": {"a": 5.699, "c": 18.914}, "sites": [["K", "6c", 0, 0, 0.196], ["Cd", "3a", 0, 0, 0], ["Se", "6c", 0, 0, 0.3762], ["O", "18h", 0.1561, 0.8439, 0.5861]], "relaxed_in": "r²SCAN", "starting_structure": "a measured one from the Crystallography Open Database"}, "ground_state": {"method": "r²SCAN", "program": "our DFT code", "energy_above_hull_meV_per_atom": 0, "magnetic_order": "none"}, "notes_on_the_results": {"notes": ["Aligned by the mean electrostatic potential, HSE06's valence-band top lies 0.63 eV below r²SCAN's, and its conduction-band bottom 0.37 eV above r²SCAN's, whose gap is 4.46 eV with the supercell's settings. Unless it is said below, a deep level stays put while those edges move, so its depth changes by that edge's shift.", "At a charge of +1, it has 1 Se at 1.87 Å, where O had 1 Se at 1.70 Å. At a charge of 0, with one unpaired electron and 49% of the atoms' spin on one Se, it has 1 Cd at 2.26 Å, 1 Se at 2.42 Å and 3 K at 2.58 to 2.87 Å, where O had 1 Se at 1.70 Å, 1 Cd at 2.32 Å and 1 K at 3.05 Å, and lies 0.4 Å off the site. At a charge of −1, it has 1 Cd at 2.21 Å and 3 K at 2.47 to 2.68 Å, where O had 1 Se at 1.70 Å and 1 Cd at 2.32 Å (of which 1 Se is now 2.78 Å away), and lies 0.6 Å off the site.", "At a charge of +1 the defect can capture an electron from the conduction-band bottom, which frees 3.01 eV. The atoms then move, by 4.8 amu^½ Å in mass-weighted distance, and give 1.96 eV to phonons, so the emission peaks at 1.05 eV. Of that relaxation, 0.41 eV is the correction for the cell's size, mostly for the ions' polarisation beyond it. The motion and its forces are only those within the cell. By the forces that set off that motion, the phonons' mean energy is 55 meV, and so the Huang–Rhys factor is 36. That makes the band 0.77 eV wide at half its height in the cold, and 0.87 eV at 300 K. The two states' parabolas cross 0.14 eV up, which is the classical barrier to capture without light. Any error in HSE06's gap passes into these energies. Stiff modes rule the phonons' mean energy, so the Huang–Rhys factor is a lower bound. The electron is taken from its band's edge, though by this method it first traps itself in this crystal, by 1.00 eV, which would lower the zero-phonon line by as much. In our tests in GaN, this method's emission peaks were 0.15 to 0.9 eV too low.", "F₂ and O₂ are taken as no richer than at 1000 K and 1 bar, and all else is at 0 K. With the Fermi level less than 1.12 eV above the valence-band top, or less than 0.74 eV below the conduction-band bottom, its energy is below zero, so it would form until it had pushed the Fermi level back.", "Only the nearest neighbours are listed, so longer bonds may be left out. HSE06 often makes so wide a gap too narrow, by a few tenths of an eV or, in the widest, by over 2 eV, so levels may lie further from one edge or both than is given, and one just inside the true gap may be missed. The edges' error also passes into the formation energies of charged states, and of those with a shallow or localised carrier."], "on_the_method": {"known_error": "Twenty donors' levels were 0.15 eV from measured ones on average, but the seven deeper than 0.1 eV were 0.4 off and the worst 1.4; formation energies were 0.5 eV off for Schottky and Frenkel pairs, nearly all in halides, and a like calculation of neutral oxygen vacancies was 0.8 eV off."}}, "run_times": {"this_property": ["Our DFT code, r²SCAN single point (11 atoms, 4×4×4 k-mesh): 6 s on 4 vCPUs (Intel Xeon).", "Our DFT code, HSE06 single point with band energies (11 atoms, 36 k-points, bands at 3 k-points): 32 s on 16 vCPUs (Intel Xeon).", "Our DFT code, r²SCAN single point with band energies (11 atoms, 100 k-points, bands at 4 k-points): 9 s on 4 vCPUs (Intel Xeon).", "Our DFT code, r²SCAN DFPT Γ-point phonons, permittivity and Born charges with their ground state (11 atoms, 4×4×4 k-mesh, further k-points of its own for the field's response): 27 s on 16 vCPUs (Intel Xeon).", "pydefect, finite-size charge corrections, 10 runs: 2 to 3 s each on 4 vCPUs (Intel Xeon), summing to 21 s.", "Its runs, timed or not, include those on the perfect crystal, and any on an element, but not those behind its hull of competing phases."]}}